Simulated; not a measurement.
{"material": "ErSi on c-BN(110)", "family": "contacts to nitride semiconductors", "design": {"semiconductor": "c-BN", "face": "(110)", "contact": "ErSi"}, "name": "ErSi on c-BN(110)", "semiconductor": "c-BN", "semiconductor_face": "(110)", "contact": "ErSi", "contact_structure": "CrB type", "contact_space_group": "Cmcm", "spin": "none, so any magnetic order is left out", "terminating_element": null, "segregated_element": null, "method": "Periodic cells of alternating semiconductor and contact, each with two interfaces and its own orientation of the contact, which takes the strain. The learned potential PET-MAD chose each cell's endings and arrangement. Our DFT code then relaxed all but the semiconductor's middle in r²SCAN (PAW, 480 eV). A barrier joins r²SCAN's Fermi level to the bulk's HSE06 band edges through the electrostatic potential in that middle, with spin–orbit coupling in the valence edge. It and the interface energy are means of the cell's two interfaces. The interface energy is against the bulk semiconductor and the strained contact, whose strain energy is the learned potential's, at the chemical potentials given, which are in the middle of any range that is left free, and against the pure element for any added atoms. That with no reservoir has each cell at the potentials that favour it least, of those that the two crystals allow. A relaxation has settled once its forces are under 0.12 eV/Å and the next step promises under 0.03 eV, or once they are under 0.35 eV/Å and two steps have gained under 0.03 eV.", "check_against_measurements": {"summary": "This method failed its comparison with measurements on such contacts. Against published electron barriers of 13 contacts on GaN and AlN, it was 1.16 eV off (root mean square), though studies of n-type and p-type layers differ by more than that among themselves. Within one study, the difference between two contacts was 1.00 eV off, which is worse than the 0.42 eV of predicting none. AlGaN₂, BN, most compounds and interface energies are unchecked. That comparison came before the search was made to favour stoichiometric faces, and a rerun of most of its cases was still worse than predicting none. The calculated gaps of GaN and AlN are 3.15 and 5.61 eV, against a measured 3.43 (Liu et al., MRS Proceedings) and 6.02 (Physical Review B 82, 075208, 2010). So these values are this method's, and aren't known to be a real contact's.", "properties": {}}, "known_limit": "Where our DFT code holds a lanthanide's 4f shell in the core, it uses pslibrary's PAW files with an added f projector. That projector was set by agreement with VASP, so a repeat in VASP isn't wholly independent.", "notes": ["with one cell, the barrier is that of the arrangement found, and another search could give a different one", "the 4f electrons of Er are held in the core, as for a trivalent atom", "every interface is clean and at 0 K; the search lets the outer 3 to 4 Å of each crystal mix, which for a reactive metal can take up most or all of the contact, as that may be only 11 Å thick", "the search is short and can miss the lowest arrangement, and the barriers have no image lowering or band bending", "the k-mesh is shifted to leave out the zone's centre, so states at a band's very edge aren't sampled; a negative barrier means that the Fermi level lies in the band, and its size is rough", "VASP supplied the band edges' small steps from the k-mesh to the true extrema, and the spin–orbit shift", "the learned potential was given Y in place of Er", "in choosing the cells, any more or less N than a stoichiometric face has was priced at whichever end of the semiconductor's range of chemical potentials favours it least"], "electron_barrier_eV": 2.86, "hole_barrier_eV": 2.92, "hse06_band_gap_eV": 5.78, "interface_energy_J_per_m2": 2.69, "interface_energy_with_no_reservoir_J_per_m2": 3.4, "values_are": "means over the cells", "cells_without_a_result": 0, "barrier_standard_error_eV": 0.27, "barrier_standard_error_is": "from the 0.27 eV by which such a contact's cells usually scatter", "chemical_potentials_against_the_elements_eV": {"B": -1.32, "N": -1.32, "Er": -0.9, "Si": -0.9}, "cells": [{"contact_face": "(021)", "contact_strains_percent": [4.9, -2.8], "area_angstrom2": 55.4, "formula": "B95Er20N96Si16", "electron_barrier_eV": 2.86, "hole_barrier_eV": 2.92, "interface_energy_J_per_m2": 2.69, "rough_electron_barriers_at_the_semiconductors_upper_and_lower_faces_from_the_field_in_its_middle_eV": [2.94, 2.79], "k_mesh": [6, 2, 1], "largest_force_eV_per_angstrom": 0.177, "relaxation_settled": true, "thickest_mixed_layer_angstrom": 0.2, "contact_atoms": 36, "contact_atoms_over_3.6_angstrom_from_the_semiconductors": 23, "structure_from_the_learned_potential": {"lattice_angstrom": [[2.555, 3.613, 0.0], [-10.22, 7.227, 0.0], [-0.144, -2.588, 35.602]], "species": ["Er", "Er", "Er", "Er", "Si", "Si", "Si", "Si", "Er", "Er", "Er", "Er", "N", "N", "N", "N", "N", "N", "B", "B", "B", "B", "B", "B", "N", "N", "B", "B", "N", "N", "B", "B", "N", "N", "B", "N", "B", "N", "N", "B", "N", "N", "B", "N", "B", "B", "B", "B", "B", "N", "N", "B", "N", "B", "N", "B", "N", "N", "B", "N", "B", "B", "N", "N", "B", "N", "N", "B", "N", "B", "B", "N", "N", "N", "N", "N", "N", "B", "B", "B", "B", "B", "B", "N", "N", "N", "N", "N", "N", "B", "B", "B", "B", "B", "B", "N", "N", "N", "N", "N", "N", "B", "B", "B", "B", "B", "B", "N", "N", "N", "N", "N", "N", "B", "B", "B", "B", "B", "B", "N", "N", "N", "N", "N", "N", "B", "B", "B", "B", "B", "B", "N", "N", "N", "N", "N", "N", "B", "B", "B", "B", "B", "B", "N", "B", "B", "B", "B", "N", "N", "N", "N", "B", "B", "N", "B", "N", "B", "N", "N", "N", "N", "B", "B", "N", "B", "B", "B", "B", "N", "B", "B", "N", "B", "N", "N", "N", "B", "N", "N", "B", "B", "B", "N", "N", "B", "N", "N", "B", "B", "N", "B", "B", "B", "N", "B", "N", "B", "N", "N", "N", "N", "Er", "B", "Er", "Er", "Er", "Si", "Si", "Si", "Si", "Er", "Er", "Er", "Er", "Si", "Si", "Si", "Si", "Er", "Er", "Er", "Er", "Si", "Si", "Si", "Si"], "cartesian_positions_angstrom": [[-1.947, 2.24, -14.802], [-5.805, 7.668, -14.652], [-4.746, 4.237, -14.681], [1.627, 2.404, -14.592], [-2.129, 5.111, -13.553], [-8.505, 6.886, -13.372], [-6.574, 5.509, -12.785], [-0.288, 3.753, -12.763], [-3.991, 6.436, -11.789], [-3.125, 3.133, -11.694], [-0.279, 0.868, -11.608], [-6.394, 8.472, -10.564], [-7.854, 10.042, -9.765], [-7.504, 6.425, -9.689], [-2.521, 6.244, -9.628], [-5.031, 6.295, -9.623], [-0.1, 2.575, -9.582], [-2.59, 2.601, -9.515], [-3.802, 5.47, -9.448], [-6.342, 5.668, -9.405], [1.231, 2.022, -9.368], [-1.306, 5.535, -9.29], [-1.332, 1.916, -9.268], [-7.661, 10.79, -8.376], [-8.938, 8.105, -8.371], [-6.364, 4.528, -8.354], [-7.622, 7.201, -8.351], [-5.116, 3.626, -8.308], [-3.831, 4.472, -8.3], [-1.303, 4.447, -8.296], [-5.096, 7.258, -8.281], [-0.031, 3.573, -8.271], [1.235, 4.45, -8.277], [-6.362, 8.066, -8.268], [-2.584, 3.595, -8.237], [-7.657, 9.911, -7.069], [-6.37, 8.99, -7.055], [-7.662, 6.299, -7.041], [-2.557, 6.315, -7.032], [-8.93, 9.005, -7.015], [-0.016, 2.673, -7.015], [-5.085, 6.316, -7.018], [-6.378, 5.43, -6.998], [-2.566, 2.688, -6.99], [-3.835, 5.418, -6.986], [-1.291, 1.775, -6.956], [-1.29, 5.415, -6.954], [-7.657, 7.21, -5.753], [-10.212, 7.207, -5.758], [-8.94, 8.114, -5.762], [-6.378, 4.516, -5.748], [-5.111, 3.617, -5.732], [-6.384, 8.119, -5.74], [-5.106, 7.231, -5.732], [-3.832, 4.513, -5.737], [-0.007, 3.594, -5.721], [1.268, 4.49, -5.734], [-1.286, 4.505, -5.728], [-2.564, 3.61, -5.71], [-7.663, 9.928, -4.481], [-6.385, 9.025, -4.47], [1.282, 1.799, -4.47], [-2.559, 6.321, -4.47], [-7.665, 6.317, -4.47], [-6.388, 5.423, -4.462], [-5.108, 6.32, -4.466], [-0.006, 2.696, -4.466], [-3.835, 5.421, -4.455], [-2.557, 2.705, -4.461], [-1.28, 1.796, -4.454], [-1.28, 5.423, -4.449], [-6.387, 8.13, -3.194], [-3.832, 4.517, -3.194], [-6.387, 4.517, -3.194], [-1.278, 4.517, -3.194], [-8.942, 8.13, -3.194], [-1.278, 0.903, -3.194], [-7.665, 7.227, -3.194], [-5.11, 3.613, -3.194], [-5.11, 7.227, -3.194], [-2.555, 3.613, -3.194], [-10.22, 7.227, -3.194], [0.0, 3.613, -3.194], [-7.665, 6.323, -1.916], [-2.555, 6.323, -1.916], [-5.11, 6.323, -1.916], [-2.555, 2.71, -1.916], [-7.665, 9.936, -1.916], [0.0, 2.71, -1.916], [-6.387, 9.033, -1.916], [-3.832, 5.42, -1.916], [-6.387, 5.42, -1.916], [-1.278, 5.42, -1.916], [1.278, 1.807, -1.916], [-1.278, 1.807, -1.916], [-6.387, 8.13, -0.639], [-3.832, 4.517, -0.639], [-6.387, 4.517, -0.639], [-1.278, 4.517, -0.639], [-8.942, 8.13, -0.639], [-1.278, 0.903, -0.639], [-7.665, 7.227, -0.639], [-5.11, 3.613, -0.639], [-5.11, 7.227, -0.639], [-2.555, 3.613, -0.639], [0.0, 0.0, -0.639], [0.0, 3.613, -0.639], [-7.665, 6.323, 0.639], [-2.555, 6.323, 0.639], [-5.11, 6.323, 0.639], [-2.555, 2.71, 0.639], [-7.665, 9.936, 0.639], [0.0, 2.71, 0.639], [-6.387, 9.033, 0.639], [-3.832, 5.42, 0.639], [-6.387, 5.42, 0.639], [-1.278, 5.42, 0.639], [-8.942, 9.033, 0.639], [-1.278, 1.807, 0.639], [-6.387, 8.13, 1.916], [-3.832, 4.517, 1.916], [-6.387, 4.517, 1.916], [-1.278, 4.517, 1.916], [-8.942, 8.13, 1.916], [-1.278, 0.903, 1.916], [-7.665, 7.227, 1.916], [-5.11, 3.613, 1.916], [-5.11, 7.227, 1.916], [-2.555, 3.613, 1.916], [-10.22, 7.227, 1.916], [0.0, 3.613, 1.916], [-7.665, 6.323, 3.194], [-2.555, 6.323, 3.194], [-5.11, 6.323, 3.194], [-2.555, 2.71, 3.194], [-7.665, 9.936, 3.194], [0.0, 2.71, 3.194], [-6.387, 9.033, 3.194], [-3.832, 5.42, 3.194], [-6.387, 5.42, 3.194], [-1.278, 5.42, 3.194], [1.278, 1.807, 3.194], [-1.278, 1.807, 3.194], [-3.827, 4.524, 4.464], [-2.555, 3.621, 4.456], [0.006, 3.616, 4.454], [-5.106, 3.628, 4.451], [-0.001, -0.004, 4.453], [-6.392, 4.511, 4.466], [-1.272, 4.515, 4.467], [-8.943, 8.118, 4.474], [-1.275, 0.903, 4.47], [-7.66, 7.22, 4.469], [-5.114, 7.224, 4.465], [-6.39, 8.127, 4.483], [-1.278, 5.437, 5.722], [-5.115, 6.325, 5.736], [-1.274, 1.815, 5.722], [-2.548, 2.715, 5.738], [-2.552, 6.344, 5.73], [-0.003, 2.714, 5.741], [-7.676, 9.928, 5.74], [1.269, 1.807, 5.725], [-3.833, 5.44, 5.721], [-7.674, 6.313, 5.762], [-6.388, 5.415, 5.744], [-6.393, 9.023, 5.757], [-0.023, -0.0, 6.96], [-0.018, 3.63, 6.983], [-1.275, 4.546, 7.005], [-5.113, 3.644, 6.976], [-2.541, 3.64, 6.987], [-1.293, 0.901, 7.0], [-7.674, 7.206, 7.008], [-3.814, 4.529, 7.003], [-8.964, 8.114, 7.031], [-6.401, 4.51, 7.035], [-5.108, 7.196, 7.042], [-6.403, 8.102, 7.057], [-5.099, 6.266, 8.253], [-1.287, 1.814, 8.252], [-1.254, 5.505, 8.262], [1.234, 1.824, 8.264], [-7.696, 9.893, 8.288], [-2.521, 2.724, 8.278], [-3.83, 5.469, 8.26], [-0.022, 2.688, 8.292], [-2.544, 6.356, 8.292], [-6.352, 5.403, 8.35], [-6.401, 8.978, 8.359], [-7.688, 6.274, 8.364], [-0.044, 0.131, 9.295], [-5.068, 3.857, 9.323], [-7.729, 7.392, 9.349], [-1.239, 4.585, 9.45], [-2.472, 3.72, 9.466], [1.267, 4.449, 9.507], [-0.018, 3.658, 9.512], [-3.764, 4.486, 9.614], [-9.025, 8.044, 9.639], [-6.573, 8.159, 9.681], [-6.211, 4.594, 9.704], [-5.107, 6.656, 10.564], [-1.216, 3.888, 10.794], [-0.85, 1.554, 11.612], [-7.531, 8.845, 11.676], [-3.662, 3.437, 11.796], [-7.518, 6.192, 12.744], [-1.128, 4.36, 12.823], [-5.642, 4.833, 13.415], [0.864, 3.012, 13.513], [-9.348, 7.504, 14.646], [-3.021, 5.702, 14.625], [-5.778, 7.676, 14.654], [-1.939, 2.262, 14.818], [-5.772, 4.97, 15.871], [0.642, 3.142, 15.948], [-3.872, 3.616, 16.553], [-7.64, 8.998, 16.582], [-7.642, 6.28, 17.765], [-1.285, 4.5, 17.692], [-0.205, 1.027, 17.872], [-4.087, 6.484, 17.85], [-4.061, 3.761, 19.007], [-7.858, 9.144, 19.049], [-2.124, 2.393, 19.604], [-5.969, 7.8, 19.757]]}, "structure_relaxed_in_r2scan": {"lattice_angstrom": [[2.555, 3.613, 0.0], [-10.22, 7.227, 0.0], [-0.535, -2.675, 35.309]], "species": ["Er", "Er", "Er", "Er", "Si", "Si", "Si", "Si", "Er", "Er", "Er", "Er", "N", "N", "N", "N", "N", "N", "B", "B", "B", "B", "B", "B", "N", "N", "B", "B", "N", "N", "B", "B", "N", "N", "B", "N", "B", "N", "N", "B", "N", "N", "B", "N", "B", "B", "B", "B", "B", "N", "N", "B", "N", "B", "N", "B", "N", "N", "B", "N", "B", "B", "N", "N", "B", "N", "N", "B", "N", "B", "B", "N", "N", "N", "N", "N", "N", "B", "B", "B", "B", "B", "B", "N", "N", "N", "N", "N", "N", "B", "B", "B", "B", "B", "B", "N", "N", "N", "N", "N", "N", "B", "B", "B", "B", "B", "B", "N", "N", "N", "N", "N", "N", "B", "B", "B", "B", "B", "B", "N", "N", "N", "N", "N", "N", "B", "B", "B", "B", "B", "B", "N", "N", "N", "N", "N", "N", "B", "B", "B", "B", "B", "B", "N", "B", "B", "B", "B", "N", "N", "N", "N", "B", "B", "N", "B", "N", "B", "N", "N", "N", "N", "B", "B", "N", "B", "B", "B", "B", "N", "B", "B", "N", "B", "N", "N", "N", "B", "N", "N", "B", "B", "B", "N", "N", "B", "N", "N", "B", "B", "N", "B", "B", "B", "N", "B", "N", "B", "N", "N", "N", "N", "Er", "B", "Er", "Er", "Er", "Si", "Si", "Si", "Si", "Er", "Er", "Er", "Er", "Si", "Si", "Si", "Si", "Er", "Er", "Er", "Er", "Si", "Si", "Si", "Si"], "cartesian_positions_angstrom": [[-1.598, 2.283, -14.78], [-5.474, 7.68, -14.502], [-4.382, 4.251, -14.536], [2.009, 2.374, -14.475], [-1.744, 5.134, -13.46], [-8.187, 6.884, -13.253], [-6.248, 5.496, -12.653], [0.136, 3.776, -12.828], [-3.635, 6.475, -11.705], [-2.491, 2.962, -11.706], [0.019, 0.816, -11.472], [-6.338, 8.49, -10.555], [-7.795, 10.042, -9.749], [-7.477, 6.457, -9.682], [-2.56, 6.26, -9.558], [-5.008, 6.31, -9.605], [-0.078, 2.61, -9.594], [-2.612, 2.678, -9.501], [-3.81, 5.562, -9.289], [-6.328, 5.68, -9.435], [1.246, 2.043, -9.414], [-1.3, 5.564, -9.332], [-1.336, 1.872, -9.459], [-7.652, 10.828, -8.404], [-8.931, 8.134, -8.36], [-6.36, 4.56, -8.327], [-7.626, 7.24, -8.36], [-5.12, 3.654, -8.292], [-3.835, 4.502, -8.266], [-1.293, 4.486, -8.304], [-5.098, 7.299, -8.27], [-0.008, 3.587, -8.332], [1.243, 4.482, -8.305], [-6.352, 8.092, -8.266], [-2.566, 3.612, -8.277], [-7.653, 9.936, -7.07], [-6.372, 9.028, -7.075], [-7.662, 6.324, -7.037], [-2.556, 6.335, -7.009], [-8.927, 9.033, -7.043], [-0.011, 2.691, -7.032], [-5.082, 6.339, -7.002], [-6.384, 5.462, -7.006], [-2.561, 2.705, -7.002], [-3.834, 5.439, -6.962], [-1.282, 1.782, -7.02], [-1.278, 5.424, -6.985], [-7.66, 7.228, -5.766], [-10.209, 7.217, -5.776], [-8.938, 8.13, -5.765], [-6.383, 4.531, -5.744], [-5.115, 3.626, -5.729], [-6.387, 8.135, -5.744], [-5.114, 7.247, -5.733], [-3.829, 4.514, -5.728], [0.004, 3.597, -5.752], [1.276, 4.502, -5.752], [-1.281, 4.508, -5.741], [-2.555, 3.604, -5.729], [-7.663, 9.937, -4.481], [-6.388, 9.033, -4.477], [1.283, 1.804, -4.479], [-2.556, 6.324, -4.466], [-7.666, 6.328, -4.472], [-6.392, 5.432, -4.464], [-5.107, 6.328, -4.463], [-0.001, 2.704, -4.473], [-3.836, 5.425, -4.457], [-2.554, 2.704, -4.464], [-1.273, 1.796, -4.472], [-1.277, 5.419, -4.462], [-6.387, 8.13, -3.194], [-3.832, 4.517, -3.194], [-6.387, 4.517, -3.194], [-1.278, 4.517, -3.194], [-8.942, 8.13, -3.194], [-1.278, 0.903, -3.194], [-7.665, 7.227, -3.194], [-5.11, 3.613, -3.194], [-5.11, 7.227, -3.194], [-2.555, 3.613, -3.194], [-10.22, 7.227, -3.194], [0.0, 3.613, -3.194], [-7.665, 6.323, -1.916], [-2.555, 6.323, -1.916], [-5.11, 6.323, -1.916], [-2.555, 2.71, -1.916], [-7.665, 9.936, -1.916], [0.0, 2.71, -1.916], [-6.387, 9.033, -1.916], [-3.832, 5.42, -1.916], [-6.387, 5.42, -1.916], [-1.278, 5.42, -1.916], [1.278, 1.807, -1.916], [-1.278, 1.807, -1.916], [-6.387, 8.13, -0.639], [-3.832, 4.517, -0.639], [-6.387, 4.517, -0.639], [-1.278, 4.517, -0.639], [-8.942, 8.13, -0.639], [-1.278, 0.903, -0.639], [-7.665, 7.227, -0.639], [-5.11, 3.613, -0.639], [-5.11, 7.227, -0.639], [-2.555, 3.613, -0.639], [0.0, 0.0, -0.639], [0.0, 3.613, -0.639], [-7.665, 6.323, 0.639], [-2.555, 6.323, 0.639], [-5.11, 6.323, 0.639], [-2.555, 2.71, 0.639], [-7.665, 9.936, 0.639], [0.0, 2.71, 0.639], [-6.387, 9.033, 0.639], [-3.832, 5.42, 0.639], [-6.387, 5.42, 0.639], [-1.278, 5.42, 0.639], [-8.942, 9.033, 0.639], [-1.278, 1.807, 0.639], [-6.387, 8.13, 1.916], [-3.832, 4.517, 1.916], [-6.387, 4.517, 1.916], [-1.278, 4.517, 1.916], [-8.942, 8.13, 1.916], [-1.278, 0.903, 1.916], [-7.665, 7.227, 1.916], [-5.11, 3.613, 1.916], [-5.11, 7.227, 1.916], [-2.555, 3.613, 1.916], [-10.22, 7.227, 1.916], [0.0, 3.613, 1.916], [-7.665, 6.323, 3.194], [-2.555, 6.323, 3.194], [-5.11, 6.323, 3.194], [-2.555, 2.71, 3.194], [-7.665, 9.936, 3.194], [0.0, 2.71, 3.194], [-6.387, 9.033, 3.194], [-3.832, 5.42, 3.194], [-6.387, 5.42, 3.194], [-1.278, 5.42, 3.194], [1.278, 1.807, 3.194], [-1.278, 1.807, 3.194], [-3.83, 4.522, 4.466], [-2.554, 3.62, 4.464], [0.001, 3.618, 4.465], [-5.112, 3.623, 4.463], [-0.0, -0.003, 4.467], [-6.392, 4.517, 4.47], [-1.276, 4.522, 4.465], [-8.945, 8.128, 4.473], [-1.275, 0.904, 4.466], [-7.666, 7.224, 4.475], [-5.112, 7.222, 4.478], [-6.39, 8.127, 4.478], [-1.27, 5.436, 5.735], [-5.114, 6.321, 5.746], [-1.276, 1.812, 5.734], [-2.544, 2.721, 5.736], [-2.551, 6.335, 5.735], [0.001, 2.714, 5.744], [-7.665, 9.927, 5.749], [1.275, 1.806, 5.745], [-3.834, 5.432, 5.74], [-7.672, 6.315, 5.76], [-6.388, 5.415, 5.76], [-6.387, 9.015, 5.77], [-0.014, 0.002, 6.998], [-0.005, 3.627, 7.013], [-1.268, 4.551, 7.009], [-5.114, 3.648, 6.987], [-2.536, 3.642, 7.004], [-1.283, 0.908, 7.003], [-7.67, 7.216, 7.023], [-3.809, 4.526, 7.013], [-8.956, 8.125, 7.026], [-6.398, 4.512, 7.033], [-5.106, 7.209, 7.07], [-6.398, 8.111, 7.062], [-5.094, 6.276, 8.269], [-1.287, 1.819, 8.285], [-1.256, 5.506, 8.284], [1.248, 1.825, 8.302], [-7.691, 9.92, 8.306], [-2.528, 2.739, 8.288], [-3.832, 5.475, 8.278], [-0.02, 2.696, 8.303], [-2.542, 6.371, 8.298], [-6.357, 5.415, 8.353], [-6.403, 8.994, 8.387], [-7.686, 6.285, 8.355], [-0.044, 0.132, 9.378], [-5.066, 3.87, 9.336], [-7.734, 7.39, 9.352], [-1.251, 4.589, 9.458], [-2.478, 3.712, 9.494], [1.258, 4.47, 9.51], [-0.027, 3.675, 9.515], [-3.768, 4.485, 9.631], [-9.009, 8.082, 9.598], [-6.579, 8.169, 9.68], [-6.202, 4.614, 9.695], [-5.128, 6.712, 10.55], [-1.237, 3.89, 10.8], [-1.085, 1.515, 11.628], [-7.688, 8.813, 11.588], [-3.71, 3.51, 11.814], [-7.67, 6.19, 12.669], [-1.234, 4.404, 12.821], [-5.761, 4.86, 13.326], [0.732, 2.963, 13.488], [-9.477, 7.467, 14.547], [-3.155, 5.739, 14.509], [-5.882, 7.657, 14.536], [-2.04, 2.233, 14.753], [-5.888, 4.955, 15.778], [0.544, 3.091, 15.903], [-3.97, 3.607, 16.407], [-7.717, 8.933, 16.445], [-7.724, 6.224, 17.648], [-1.396, 4.494, 17.56], [-0.256, 0.951, 17.743], [-4.142, 6.431, 17.693], [-4.154, 3.732, 18.881], [-7.89, 9.051, 18.898], [-2.187, 2.353, 19.374], [-5.99, 7.701, 19.556]]}}], "notes_on_the_results": {"notes": ["the search could add or remove atoms at the chemical potentials given, as if from a reservoir, and the interface energy includes what that gained; had the two crystals been their only source, with pure elements left over, the same cells would give 3.40 J/m², or less if those elements reacted in turn"]}, "run_times": ["structure search with the learned potential PET-MAD, 2 runs (227 to 232 atoms): 1,013 to 1,346 s each on 16 vCPUs (AMD EPYC, Intel Xeon).", "r²SCAN relaxation in our DFT code (227 atoms): 1,237 s on 16 vCPUs (Intel Xeon).", "r²SCAN single point in our DFT code (227 atoms): 673 s on 16 vCPUs (Intel Xeon)."]}